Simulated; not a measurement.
{"formula": "Cu(NO3)2", "space_group": "P-1", "property": "one free layer's structure and bands, and the energy to peel it off the crystal", "method": {"name": "r²SCAN+rVV10, with HSE06 for the gap that is marked so", "program": "dft", "known_error": "Layers with moments or a Hubbard U are all but untested against measurement, and in our tests of r²SCAN+rVV10 on others its exfoliation energies lay within the wide scatter of measurements for three crystals and 35% under the one measurement for a fourth, the gaps of 11 monolayers were on average a fifth narrower than tunnelling spectra give on a substrate (which itself narrows them), and the ionisation energies of three dichalcogenides were within 0.15 eV of the usual values on a substrate, so that with the narrow gaps their affinities came out 0.4 to 0.6 eV too large, while wide-gap BN's ionisation energy was 1.5 eV too small. Those tests were all without HSE06."}, "notes": ["Here k is in the reciprocal vectors of the layer's cell.", "The layer's values leave out spin–orbit coupling.", "The free layer keeps the order of spins that it has within the crystal, and no other was tried.", "The shortest contact between the crystal's layers is O–O.", "The layer was relaxed with about 14 Å of vacuum between its images, keeping its symmetry, and wasn't tested for distortions or unstable vibrations. Its cell is converged to about 0.3% by its stress, with any steps made between relaxations in fixed cells.", "The space group and the ground state are the bulk crystal's, as are the sizes of the errors in the later notes, though their warnings about the method hold for the layer too.", "The remaining notes are on the crystal's structure and ground state.", "Without a U, the gap in r²SCAN+rVV10 of a compound with moments on an open d shell can be several times too narrow.", "r²SCAN+rVV10 can choose the wrong magnetic order, or give one to a crystal that really has none."], "caution": "Some of these results are doubtful; see the notes after them.", "values": {"exfoliation_energy_meV_per_Å2": 20.1, "exfoliation_energy_meV_per_atom": 42, "layer_band_gap_eV": 1.06, "layer_gap_is_direct": null, "layer_least_direct_gap_within_one_spin_eV": 1.12, "layer_least_direct_gap_at": "a point near k = (0.21, −0.53)", "layer_band_gap_hse06_eV": 3.46, "layer_ionisation_energy_eV": 6.96, "layer_electron_affinity_eV": 5.9, "layer_magnetic_order": "ferromagnetic", "layer_net_moment_μB_per_formula_unit": 1.0, "layer_thickness_between_outermost_nuclei_Å": 2.58, "layer_strain_when_freed_percent": {"least": -0.3, "greatest": 0.7}, "layer_spacing_in_the_crystal_Å": 4.94, "shortest_contact_between_layers_Å": 2.82}, "structure": {"free_layer": {"layer_group_in_its_standard_setting": "p-1", "cell": {"a": 4.511, "b": 4.777, "gamma": 117.68}, "columns": ["element", "x", "y", "height_Å", "moment_within_its_sphere_μB"], "atoms": [["Cu", 0.0, 0.0, 0.0, 0.67], ["N", 0.352, 0.6937, -1.176, 0.0], ["N", 0.648, 0.3063, 1.176, 0.0], ["O", 0.3534, 0.4392, -1.288, 0.01], ["O", 0.0764, 0.7045, -1.146, 0.06], ["O", 0.6203, 0.9527, -1.124, 0.05], ["O", 0.3797, 0.0473, 1.124, 0.05], ["O", 0.9236, 0.2955, 1.146, 0.06], ["O", 0.6466, 0.5608, 1.288, 0.01]], "relaxed_in": "r²SCAN+rVV10"}, "bulk_crystal": {"cell": {"a": 4.523, "b": 4.753, "c": 4.955, "alpha": 93.61, "beta": 90.5, "gamma": 117.87}, "sites": [["Cu", "1a", 0, 0, 0], ["N", "2i", 0.3404, 0.6728, 0.7631], ["O", "2i", 0.0661, 0.6841, 0.7661], ["O", "2i", 0.3398, 0.4144, 0.7466], ["O", "2i", 0.3901, 0.066, 0.2283]], "relaxed_in": "r²SCAN+rVV10", "starting_structure": "a calculated one from the Alexandria database"}}, "ground_state": {"method": "r²SCAN+rVV10", "program": "dft", "energy_above_hull_meV_per_atom": 7, "magnetic_order": "ferromagnetic", "kind_of_order_is_decided_in_this_method": false}, "notes_on_the_results": {"notes": ["The layer's gap comes out indirect, with its valence top at k = (0, 0.5) and its conduction bottom at a point near k = (0.26, −0.45), but by under 0.1 eV, too little for the method to settle.", "In HSE06, by the DFT code, at the same positions and without spin–orbit coupling, the layer's gap is 3.46 eV. The crystal's gap in HSE06 is 3.35 eV.", "The remaining notes are on the crystal's structure and ground state.", "The crystal lies 7 meV per atom above another structure of this formula, one from the Materials Project in space group Pmn2_1.", "The magnetic order is undecided, since the lowest states are too close to rank with confidence."]}, "run_times": {"this_property": ["r²SCAN+rVV10 single point, 9 runs (9 atoms, spin-polarised): from 9 s to 13 s (both of those: 392 k-points) on 16 vCPUs (AMD EPYC), summing to 1.7 min.", "r²SCAN+rVV10 single point (9 atoms, 25 k-points, spin-polarised, cell with vacuum): 15 s on 4 vCPUs (AMD EPYC).", "r²SCAN+rVV10 relaxation in a fixed cell, 5 runs (9 atoms, 49 k-points, spin-polarised, cell with vacuum): from 12 s to 16 s (both of those: 5 steps) on 16 vCPUs (AMD EPYC), summing to 71 s.", "r²SCAN+rVV10 single point with band energies, 3 runs (9 atoms, 25 k-points, spin-polarised, cell with vacuum): from 9 s (bands at 58 k-points) to 11 s (bands at 117 k-points) on 16 vCPUs (AMD EPYC), summing to 30 s.", "HSE06 single point with band energies, 2 runs (9 atoms, spin-polarised): 20 s (30 k-points, bands at 2 k-points, cell with vacuum) and 24 s (90 k-points, bands at 4 k-points) on 16 vCPUs (AMD EPYC).", "Together these used 67 vCPU-minutes."]}}